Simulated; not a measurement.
{"formula": "KNaS", "space_group": "Pnma", "property": "point defect", "of": {"defect": "Cl on S's site"}, "method": {"name": "HSE06 supercell at one k-point, with the atoms held where r²SCAN left them after a search in PBEsol, and corrected for its size", "program": "VASP 6.6.1, with our DFT code for the band gap and the permittivities, and pydefect 0.10.1 for the correction"}, "notes": ["Charges from +1 to −1 were calculated, in a supercell of 48 atoms whose images lie 11.4 Å apart. There, at one mean-value k-point, away from Γ, VASP relaxed ten defect structures with PBEsol, and then, with r²SCAN, the best at each charge that the defect held. A relaxation stops, often at its first step in the second functional, once it is predicted to gain under 4 meV more in the first or 8 meV in the second, and that gain is counted. One that runs out of steps may have up to 50 meV left. The size correction (after Kumagai and Oba) uses a static permittivity of 7.4 to 8.1 by axis.", "Only the nearest neighbours are listed, so longer bonds may be left out.", "The remaining notes are on the crystal's structure and ground state.", "The gap in r²SCAN is typically 20 to 30% too narrow, by our tests."], "caution": "Some of these results are doubtful; see the notes after them.", "values": {"host_band_gap_eV": 3.62, "stable_charges": [1, 0], "further_charges_may_be_stable": true, "transition_levels": [{"charges": "+1/0", "above_valence_band_eV": 3.54, "below_conduction_band_eV": 0.07, "kind": "shallow donor"}]}, "structure": {"cell": {"a": 7.783, "b": 4.632, "c": 8.297}, "sites": [["K", "4c", 0.0121, 0.25, 0.1845], ["Na", "4c", 0.146, 0.25, 0.5757], ["S", "4c", 0.282, 0.25, 0.8953]], "relaxed_in": "r²SCAN", "starting_structure": "a calculated one from the Materials Project"}, "ground_state": {"method": "r²SCAN", "program": "our DFT code", "energy_above_hull_meV_per_atom": 0, "magnetic_order": "none"}, "notes_on_the_results": {"notes": ["VASP then ran HSE06 on two of the defect's structures and on the perfect cell, with the atoms held. Those are the states that were stable in r²SCAN or might become so, and the hybrid hasn't tested any other charge. The valence-band top is the perfect cell's highest level, moved by r²SCAN's step from its k-point to the true top, and the gap of 3.6 eV is HSE06's by our DFT code.", "As the Fermi level rises through the gap, the defect's charge goes from +1 to 0. (+1/0) is shallow: no deeper state of its electron was found, and a hydrogen-like model with a calculated band mass of 0.32 free-electron masses binds it by roughly 0.073 eV. No negative state was found to be stable in the gap.", "Counting from the valence-band top, the study from r²SCAN's energies, in the same gap, has (+1/0) shallow, about 0.073 eV from the conduction-band bottom by a hydrogen-like model.", "At a charge of +1, it has 4 Na at 2.94 to 3.00 Å and 5 K at 3.31 to 3.45 Å, where S had 4 Na at 2.81 to 2.86 Å and 5 K at 3.19 to 3.32 Å.", "At a charge of −1 the extra electrons spread widely from each of the search's usual starting structures that settled in PBEsol, whose conduction band lies too low. So four distorted starting structures were relaxed again at a k-point where that band lies 0.77 eV higher. None gave a settled structure with those electrons localised in the gap. A DX centre isn't ruled out.", "A shallow level's depth isn't the hybrid's own, since the model takes its mass and permittivity from the study in r²SCAN. HSE06 often makes so wide a gap too narrow, by a few tenths of an eV or, in the widest, by over 2 eV, so levels may lie further from one edge or both than is given, and one just inside the true gap may be missed."], "on_the_method": {"known_error": "Twenty donors' levels were 0.13 eV from measured ones on average, but the eight deeper than 0.1 eV were 0.3 off and the worst 1.2."}}, "run_times": {"this_property": ["Our DFT code, r²SCAN single point (12 atoms, 45 k-points): 6 s on 4 vCPUs (Intel Xeon Platinum 8488C).", "Our DFT code, HSE06 single point (12 atoms, 16 k-points): 25 s on 16 vCPUs (Intel Xeon).", "Our DFT code, r²SCAN single point with band energies (12 atoms, 72 k-points, bands at 4 k-points): 12 s on 4 vCPUs (Intel Xeon).", "Our DFT code, r²SCAN DFPT Γ-point phonons, permittivity and Born charges with their ground state (12 atoms, 45 k-points, further k-points of its own for the field's response): 42 s on 4 vCPUs (AMD EPYC 9R45).", "pydefect, finite-size charge corrections, 10 runs: 2 to 3 s each on 4 vCPUs (AMD EPYC), summing to 22 s.", "Its runs, timed or not, include those on the perfect crystal, and the semilocal search for the defect's structures."]}}